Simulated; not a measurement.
{"formula": "CrRu5", "space_group": "Cm", "property": "altermagnetism and spin splitting", "method": {"name": "r²SCAN", "program": "dft", "known_error": "Its classing of a given order agreed with a second analysis for all 137 antiferromagnets in our tests, so it is as sure as the calculated order and structure."}, "notes": ["The remaining notes are on the crystal's structure and ground state.", "r²SCAN puts the magnetic metals Cr, Fe and Co too low in energy beside many of their compounds, so one that has been made can seem unstable, most of all where that element is among its competing phases.", "r²SCAN can give a metal moments that are too large, or that the real one lacks, and can choose the wrong order."], "caution": "The crystal's structure or ground state is in some doubt; see the notes after the results.", "values": {"is_altermagnet": false, "largest_spin_moment_within_a_sphere_μB": 2.25}, "structure": {"cell": {"a": 9.705, "b": 2.697, "c": 6.32, "beta": 103.68}, "sites": [["Cr", "2a", 0, 0, 0], ["Ru", "2a", 0.0582, 0, 0.6148], ["Ru", "2a", 0.3352, 0, 0.6691], ["Ru", "2a", 0.3892, 0, 0.2797], ["Ru", "2a", 0.6677, 0, 0.3334], ["Ru", "2a", 0.7259, 0, 0.9464]], "relaxed_in": "r²SCAN", "starting_structure": "a calculated one from the Alexandria database"}, "ground_state": {"method": "r²SCAN", "program": "dft", "energy_above_hull_meV_per_atom": 34, "magnetic_order": "antiferromagnetic"}, "notes_on_the_results": {"notes": ["In the calculated order, spins are opposed in all of the Cr–Cr pairs at 2.70 Å. The real crystal's pattern can be another.", "It isn't an altermagnet, since a translation takes one spin's atoms to the other's, which makes the two spins' bands the same at every k-point. None of the orders that were searched is one.", "The remaining notes are on the crystal's structure and ground state.", "In its magnetic order, a distortion strains the crystal by up to 0.2% and shifts atoms by up to 0.02 Å, which is averaged out in the structure that is given."]}}